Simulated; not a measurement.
{"formula": "Bi2Se2S", "space_group": "R-3m", "property": "effective masses", "method": {"name": "HSE06 with spin–orbit coupling and without phonons, as the bare bands' conductivity masses, averaged over each edge's carriers at 300 K", "program": "dft"}, "notes": ["The remaining notes are on the crystal's structure and ground state.", "Without spin–orbit coupling, the gap in r²SCAN+rVV10 of a compound of Pb, Bi or Po can be far wider than the real one, as it is in PbTe and Bi₂Te₃.", "With spin–orbit coupling a gap in r²SCAN+rVV10 is usually too narrow, so it needn't be nearer the real one than the gap without."], "caution": "Some of these results are doubtful; see the notes after them.", "structure": {"cell": {"a": 4.096, "c": 28.965}, "sites": [["Bi", "6c", 0, 0, 0.3962], ["Se", "6c", 0, 0, 0.216], ["S", "3a", 0, 0, 0]], "relaxed_in": "r²SCAN+rVV10", "starting_structure": "a calculated one from the Alexandria database"}, "values": {"electron_mass_mₑ": 0.1, "electron_mass_in_the_lightest_direction_mₑ": 0.08, "electron_mass_in_the_heaviest_direction_mₑ": 0.24, "electron_density_of_states_mass_mₑ": 0.092, "effective_density_of_conduction_states_at_300_K_per_cm3": 7e+17, "hole_mass_mₑ": 0.18, "hole_mass_in_the_lightest_direction_mₑ": 0.15, "hole_mass_in_the_heaviest_direction_mₑ": 0.26, "hole_density_of_states_mass_mₑ": 0.13, "effective_density_of_valence_states_at_300_K_per_cm3": 1.2e+18}, "ground_state": {"method": "r²SCAN+rVV10", "program": "dft", "energy_above_hull_meV_per_atom": 0, "magnetic_order": "none"}, "notes_on_the_results": {"notes": ["Electrons at 300 K, from the DFT code's levels in HSE06, with spin–orbit coupling. The sums are on a k-mesh of 203,136 points, which is filled where there are carriers. HSE06's levels were found at 114 distinct points, and give a gap of 0.13 eV. The electrons lie in one valley at Γ.", "Over all their valleys, the conductivity mass is 0.080 mₑ in the ab plane and 0.24 along c, with a harmonic mean of 0.10. The density-of-states mass is 0.092 mₑ, and so the complexity factor is 0.8, which is that mass over the conductivity mass's harmonic mean in all three directions, both unrounded, to the power 3/2. Among the calculated states within 0.1 eV of the edge, the next band lies at least 1.49 eV higher at the same wavevector.", "The least direct gap is only 0.13 eV. Light masses often go nearly as that gap, and then share HSE06's error in it. Their mean at 300 K can be well above the mass at the edge itself.", "Holes at 300 K, from the DFT code's levels in HSE06, with spin–orbit coupling. The sums are on a k-mesh of 117,600 points, which is filled where there are carriers. HSE06's levels were found at 135 distinct points, and give a gap of 0.13 eV. The holes lie in one valley at Γ.", "Over all their valleys, the conductivity mass is 0.15 mₑ in the ab plane and 0.26 along c, with a harmonic mean of 0.18. The density-of-states mass is 0.13 mₑ, and so the complexity factor is 0.6, which is that mass over the conductivity mass's harmonic mean in all three directions, both unrounded, to the power 3/2. Among the calculated states within 0.1 eV of the edge, the next band lies at least 1.22 eV lower at the same wavevector.", "The remaining notes are on the crystal's structure and ground state.", "Learned potentials relaxed some other structures of this formula and put them higher, and DFT didn't calculate them, so one may still be lower."], "on_the_method": {"known_error": "We have no test on so narrow a gap, and in our tests on 15 crystals without moments and with gaps over 1 eV, HSE06's electron masses were typically 10% from the measured ones, while holes' are less sure."}}, "run_times": {"this_property": ["HSE06 single point with band energies (5 atoms, 121 k-points, bands at 4 k-points): 48 s on 16 vCPUs (AMD EPYC).", "r²SCAN single point with band energies, 2 runs (5 atoms, 49 k-points, bands at 76 k-points): 5 to 6 s each on 4 vCPUs (AMD EPYC).", "r²SCAN+SOC single point with band energies, 2 runs (5 atoms, 49 k-points, bands at 76 k-points): 12 to 28 s each on 16 vCPUs.", "HSE06+SOC single point with band energies, 26 runs (5 atoms, 50 k-points): from 42 s (bands at 1 k-point) to 8.6 min (bands at 16 k-points) on 16 vCPUs, summing to 83 min.", "Together these used 23 vCPU-hours."]}}